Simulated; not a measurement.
{"material": "amorphous SiO₂/largely crystalline HfO₂ with an oxide layer of 50% Ge and 50% Li, at 3.6×10¹⁴ cations/cm²", "family": "thinner and thicker dipole layers between amorphous silica and largely crystalline hafnia", "design": {"dopant": "Li", "codopant": "Ge", "share": 50, "cations": 4}, "added_cations_1e14_per_cm2": {"Ge": 1.81, "Li": 1.81}, "method": "Learned potentials made this structure. NEP89 quenched the two films, and PET-MAD relaxed them, and then, with every mass set to 25 u, melted the middle of the stack at 5000 K, held it at 3200 K for 4.5 ps, cooled it to 1400 K in 9 ps and then to 100 K, and relaxed it. r²SCAN at 500 eV (PAW, Γ point, dipole correction) then relaxed it for up to 12 steps, towards 0.12 eV/Å. Atoms tagged 0 stayed where the potentials put them, and those tagged 2 moved as one body. The undoped stacks' and crystalline oxides' values were calculated beforehand in the DFT code, with the same PAW files. A threshold shift is the vacuum step of a blank, which is the same stack with a layer of HfO₂, less this stack's. The blank's layer has as many cations as this one. What HSE06 adds to the blank is taken from a blank with eight. No cell was tested for whether bonds still join the silica to the hafnia.", "check_against_measurements": "At this dose the method failed its check. With La, Al and Y, mean shifts from the blank were 0.165 V off, where predicting no shift gives 0.166, though the three came out in the measured order. From the stack with no layer, which wasn't the check's zero, they were 0.05 V off. The measured values were interpolated or scaled from other doses, and the other elements and quantities are unchecked at this one. No measured shift was compared for Ge. No measured shift was compared for Li.", "limits": "There is no silicon channel, gate metal or fixed charge, and the layer was put at the interface by hand. The potentials have no explicit long-range electrostatics. PET-MAD's energies favour large dipoles more than r²SCAN's do, so it probably exaggerates differences between layers. The slab's free faces can set its gap. The melt's height is fixed by an assumed volume for each oxide, which the added thickness mostly repeats.", "note": "This is one small glass. Its step scatters from glass to glass by 0.6 to 1.2 V, depending on the layer, so only the mean of many is a prediction. A state's shares are as the DFT code divides it among the atoms, and another division would give other shares.", "zero_of_the_shifts": "The blank only adds HfO₂ to HfO₂, which should shift nothing, yet its vacuum step lies 0.21 ± 0.05 V from that of the stack with no layer, for an unknown cause. So the zero of these shifts is unsure by about that much, and those from the blank were mostly more negative than the measured ones.", "threshold_shift_of_all_cells_V": {"mean": -0.476, "standard_error": 0.076, "cells": 126, "mean_from_the_stack_with_no_layer": -0.257}, "r2SCAN": {"vacuum_step_hafnia_less_silica_eV": 0.035, "slab_gap_eV": 3.381, "highest_filled_state_shares": {"Si": 0.0, "O": 0.93, "Hf": 0.06, "Ge": 0.0, "Li": 0.01}, "lowest_empty_state_shares": {"Si": 0.07, "O": 0.6, "Hf": 0.06, "Ge": 0.24, "Li": 0.02}, "threshold_shift_V": -1.974, "largest_force_left_eV_per_angstrom": 0.095, "dopants": {"Ge": {"effective_coordination_number": 3.49, "oxygen_bond_angstrom": 1.728, "share_of_its_oxygens_on_Si": 0.0, "share_of_its_oxygens_on_Hf": 0.83}, "Li": {"effective_coordination_number": 3.34, "oxygen_bond_angstrom": 1.96, "share_of_its_oxygens_on_Si": 0.14, "share_of_its_oxygens_on_Hf": 0.86}}, "Si_O_Si_bridges": 43, "oxygens_on_one_Si": 10, "O_O_bonds": 0}, "structure_from_the_learned_potentials": {"cell_angstrom": [10.5, 10.5, 28.0], "elements": "Si O O Si O O O O O O O O O O Si O O O O Si O Si O Si O O O Si O O Si O Si Si O O O O O Si O O Si Si Si Si Si O O O O O O Si Si O O O Si Si Si Si O O O O O O Si Si O O O O O Hf O O Hf Hf O O O Hf Hf O Hf O Hf O O Hf O O O O O O O O O O Hf Hf O Hf O Hf Hf Hf O O Hf O O O O O O O O Hf O O O O O O Hf O O Hf O Hf Hf O Hf O Hf Hf Hf O O O O Ge O O Ge Li Li O O", "tags": "011000001100101101111111010100100110011011101011111001101100001100000110122221121212221222111222221221211121111121112211121121211222111122212122111111111", "positions_angstrom": [[5.218, 5.362, 8.246], [1.678, 5.84, 11.837], [8.472, 3.752, 9.56], [4.324, 3.213, 6.357], [1.137, 1.319, 6.173], [6.629, 0.207, 6.376], [0.399, 10.289, 8.327], [4.559, 6.758, 7.687], [1.8, 3.232, 10.751], [3.693, 0.578, 13.488], [2.836, 3.386, 5.715], [2.194, 7.564, 6.903], [0.916, 8.055, 10.141], [7.838, 1.337, 8.493], [1.521, 2.202, 9.488], [8.181, 6.428, 9.792], [4.456, 1.588, 6.486], [8.998, 8.986, 10.017], [6.03, 6.966, 14.001], [2.118, 8.356, 15.67], [5.338, 5.353, 9.856], [3.855, 10.328, 9.486], [2.59, 0.929, 9.527], [6.586, 2.336, 11.483], [0.028, 6.51, 5.755], [9.978, 1.151, 13.101], [10.154, 7.907, 7.908], [0.558, 6.672, 10.979], [5.563, 3.87, 5.481], [4.366, 4.037, 7.78], [2.776, 3.995, 14.843], [4.326, 9.26, 6.535], [7.028, 4.199, 6.183], [9.12, 5.2, 9.316], [9.726, 7.202, 11.843], [3.38, 8.829, 8.899], [7.637, 2.713, 6.391], [4.376, 10.245, 11.01], [6.024, 1.278, 12.545], [1.472, 2.885, 6.452], [3.871, 4.405, 11.801], [7.076, 7.833, 11.599], [6.668, 8.158, 13.144], [0.607, 7.782, 6.585], [2.272, 4.294, 11.886], [0.201, 0.11, 6.706], [8.456, 7.646, 10.826], [5.406, 2.659, 10.348], [0.763, 8.164, 14.801], [10.152, 3.296, 15.062], [5.625, 9.357, 13.133], [1.792, 2.91, 8.043], [9.182, 0.542, 6.394], [5.236, 4.187, 10.972], [8.752, 2.147, 9.612], [9.522, 5.233, 7.804], [8.01, 1.749, 11.002], [10.378, 1.924, 9.616], [10.381, 8.952, 9.14], [7.81, 1.194, 6.891], [5.103, 0.162, 6.927], [3.623, 8.076, 7.474], [0.029, 5.443, 10.073], [3.483, 8.524, 14.792], [5.194, 0.178, 8.535], [0.514, 9.245, 5.871], [6.644, 5.122, 7.478], [0.252, 3.848, 5.979], [9.777, 5.136, 6.217], [4.865, 0.121, 12.507], [8.926, 5.613, 14.052], [8.309, 4.967, 5.495], [7.364, 3.182, 15.126], [5.428, 8.529, 20.694], [5.429, 5.81, 20.51], [1.931, 7.064, 22.091], [1.93, 5.811, 20.51], [5.013, 5.338, 16.783], [9.447, 7.449, 14.59], [5.426, 1.809, 22.083], [6.994, 10.293, 18.424], [3.676, 0.516, 22.448], [0.853, 1.87, 18.254], [7.177, 9.647, 20.98], [0.178, 4.402, 20.997], [1.925, 3.284, 20.701], [3.483, 0.678, 15.452], [7.174, 2.956, 22.517], [8.925, 1.809, 22.086], [8.927, 3.287, 20.704], [7.166, 5.016, 18.85], [2.108, 6.186, 18.428], [8.914, 2.237, 17.408], [7.177, 8.211, 22.514], [1.921, 0.561, 20.496], [8.932, 5.815, 20.516], [8.924, 0.562, 20.497], [1.93, 8.531, 20.693], [0.162, 9.821, 18.893], [0.175, 2.956, 22.519], [5.426, 0.558, 20.496], [3.794, 7.061, 18.846], [3.677, 4.399, 20.99], [0.156, 3.336, 17.256], [0.306, 7.05, 18.41], [4.52, 6.825, 15.323], [3.679, 8.213, 22.512], [1.794, 0.178, 18.389], [4.199, 3.505, 17.286], [9.013, 6.192, 18.392], [2.15, 9.796, 16.482], [5.859, 2.481, 17.804], [5.428, 7.063, 22.092], [3.409, 1.561, 17.503], [3.39, 4.409, 18.813], [1.864, 3.595, 13.41], [7.174, 0.514, 22.452], [3.681, 5.768, 22.465], [3.662, 9.868, 18.9], [5.352, 0.297, 16.302], [8.761, 7.613, 16.389], [3.678, 9.647, 20.976], [5.638, 7.86, 16.743], [2.012, 4.119, 16.315], [7.179, 5.768, 22.47], [6.529, 3.93, 11.981], [8.929, 8.534, 20.702], [2.48, 7.018, 16.514], [7.321, 1.71, 16.485], [5.428, 3.283, 20.698], [0.186, 5.768, 22.473], [1.924, 1.809, 22.084], [3.916, 2.864, 15.231], [5.12, 0.598, 18.369], [5.685, 6.431, 18.473], [9.169, 4.93, 16.726], [0.179, 9.649, 20.978], [0.173, 0.514, 22.453], [8.931, 7.066, 22.098], [7.286, 8.93, 16.953], [7.177, 4.401, 20.995], [1.599, 1.525, 15.204], [3.675, 2.957, 22.514], [0.182, 8.212, 22.512], [8.005, 10.486, 15.784], [8.661, 4.317, 15.149], [7.436, 7.577, 18.566], [8.11, 8.658, 13.765], [0.463, 2.064, 14.065], [9.507, 0.931, 18.751], [8.58, 0.108, 13.9], [0.183, 4.56, 18.809], [3.449, 5.372, 14.419]]}, "structure_after_r2SCAN": {"cell_angstrom": [10.5, 10.5, 28.0], "elements": "Si O O Si O O O O O O O O O O Si O O O O Si O Si O Si O O O Si O O Si O Si Si O O O O O Si O O Si Si Si Si Si O O O O O O Si Si O O O Si Si Si Si O O O O O O Si Si O O O O O Hf O O Hf Hf O O O Hf Hf O Hf O Hf O O Hf O O O O O O O O O O Hf Hf O Hf O Hf Hf Hf O O Hf O O O O O O O O Hf O O O O O O Hf O O Hf O Hf Hf O Hf O Hf Hf Hf O O O O Ge O O Ge Li Li O O", "tags": "011000001100101101111111010100100110011011101011111001101100001100000110122221121212221222111222221221211121111121112211121121211222111122212122111111111", "positions_angstrom": [[5.218, 5.362, 8.246], [1.672, 5.871, 11.795], [8.46, 3.76, 9.55], [4.324, 3.213, 6.357], [1.137, 1.319, 6.173], [6.629, 0.207, 6.376], [0.399, 10.289, 8.327], [4.559, 6.758, 7.687], [1.788, 3.252, 10.717], [3.648, 0.679, 13.411], [2.836, 3.386, 5.715], [2.194, 7.564, 6.903], [0.913, 8.071, 10.131], [7.838, 1.337, 8.493], [1.514, 2.201, 9.485], [8.161, 6.444, 9.766], [4.456, 1.588, 6.486], [8.983, 9.007, 9.977], [5.99, 6.998, 13.886], [2.086, 8.453, 15.562], [5.356, 5.375, 9.844], [3.849, 10.333, 9.481], [2.582, 0.929, 9.511], [6.582, 2.363, 11.467], [0.028, 6.51, 5.755], [9.976, 1.23, 13.008], [10.154, 7.907, 7.908], [0.533, 6.695, 10.969], [5.563, 3.87, 5.481], [4.366, 4.037, 7.78], [2.757, 4.078, 14.746], [4.326, 9.26, 6.535], [7.028, 4.199, 6.183], [9.102, 5.211, 9.313], [9.693, 7.234, 11.805], [3.38, 8.829, 8.899], [7.637, 2.713, 6.391], [4.367, 10.245, 10.993], [6.005, 1.309, 12.512], [1.472, 2.885, 6.452], [3.854, 4.426, 11.733], [7.035, 7.91, 11.522], [6.635, 8.215, 13.075], [0.607, 7.782, 6.585], [2.259, 4.324, 11.842], [0.201, 0.11, 6.706], [8.426, 7.676, 10.788], [5.42, 2.688, 10.31], [0.722, 8.256, 14.702], [10.138, 3.403, 14.951], [5.598, 9.417, 13.125], [1.792, 2.91, 8.043], [9.182, 0.542, 6.394], [5.237, 4.207, 10.954], [8.747, 2.157, 9.611], [9.522, 5.233, 7.804], [8.006, 1.769, 10.999], [10.37, 1.929, 9.599], [10.381, 8.952, 9.14], [7.81, 1.194, 6.891], [5.103, 0.162, 6.927], [3.623, 8.076, 7.474], [0.003, 5.46, 10.073], [3.44, 8.617, 14.668], [5.194, 0.178, 8.535], [0.514, 9.245, 5.871], [6.644, 5.122, 7.478], [0.252, 3.848, 5.979], [9.777, 5.136, 6.217], [4.836, 0.168, 12.485], [8.887, 5.7, 13.939], [8.309, 4.967, 5.495], [7.351, 3.254, 14.991], [5.392, 8.707, 20.582], [5.393, 5.988, 20.398], [1.895, 7.243, 21.98], [1.894, 5.989, 20.398], [4.98, 5.444, 16.662], [9.413, 7.522, 14.517], [5.39, 1.987, 21.971], [6.953, 10.428, 18.314], [3.64, 0.694, 22.336], [0.832, 2.035, 18.157], [7.141, 9.825, 20.868], [0.142, 4.58, 20.885], [1.889, 3.462, 20.589], [3.461, 0.754, 15.387], [7.138, 3.135, 22.405], [8.888, 1.988, 21.974], [8.891, 3.466, 20.593], [7.132, 5.171, 18.728], [2.069, 6.325, 18.324], [8.887, 2.371, 17.283], [7.14, 8.389, 22.402], [1.885, 0.739, 20.384], [8.895, 5.994, 20.404], [8.888, 0.74, 20.385], [1.893, 8.71, 20.581], [0.122, 9.988, 18.771], [0.139, 3.134, 22.407], [5.39, 0.737, 20.384], [3.756, 7.201, 18.712], [3.641, 4.577, 20.878], [0.125, 3.479, 17.158], [0.272, 7.21, 18.271], [4.474, 6.909, 15.214], [3.643, 8.391, 22.4], [1.757, 0.328, 18.288], [4.16, 3.627, 17.18], [8.982, 6.353, 18.27], [2.126, 9.875, 16.396], [5.824, 2.608, 17.677], [5.392, 7.241, 21.98], [3.379, 1.679, 17.392], [3.367, 4.551, 18.696], [1.842, 3.638, 13.339], [7.138, 0.693, 22.341], [3.645, 5.946, 22.353], [3.629, 10.026, 18.796], [5.324, 0.378, 16.21], [8.702, 7.722, 16.286], [3.642, 9.826, 20.864], [5.605, 7.96, 16.603], [1.99, 4.212, 16.209], [7.142, 5.946, 22.358], [6.518, 3.953, 11.964], [8.892, 8.712, 20.59], [2.455, 7.106, 16.385], [7.295, 1.823, 16.387], [5.392, 3.462, 20.586], [0.15, 5.947, 22.361], [1.888, 1.987, 21.972], [3.903, 2.961, 15.128], [5.093, 0.744, 18.285], [5.65, 6.564, 18.356], [9.128, 5.056, 16.601], [0.143, 9.828, 20.866], [0.137, 0.693, 22.341], [8.894, 7.244, 21.986], [7.228, 9.057, 16.846], [7.141, 4.58, 20.883], [1.573, 1.604, 15.148], [3.639, 3.135, 22.402], [0.146, 8.39, 22.4], [7.985, 10.603, 15.685], [8.635, 4.404, 15.04], [7.392, 7.732, 18.462], [8.077, 8.721, 13.684], [0.445, 2.133, 14.002], [9.48, 1.087, 18.644], [8.58, 0.171, 13.832], [0.149, 4.727, 18.686], [3.405, 5.455, 14.295]]}, "run_times": ["melt and quench of 2 cells with the learned potential PET-MAD, 64 runs (153 atoms): 1,897 to 5,195 s each on 4 vCPUs (AMD EPYC, Intel Xeon).", "r²SCAN relaxation, 127 runs (153 atoms): 91 to 842 s each on 16 vCPUs (AMD EPYC, Intel Xeon).", "HSE06 single point, 4 runs (153 atoms): 380 to 517 s each on 16 vCPUs (AMD EPYC)."]}